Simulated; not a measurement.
{"formula": "Zr3Ga5", "space_group": "Cmcm", "property": "phonon-limited electrical resistivity", "method": {"name": "Harmonic phonons and their coupling to the electrons by linear response in r²SCAN, without spin–orbit coupling, and then the Boltzmann equation, whose result our own script scales to the converged plasma energy", "program": "dft", "known_error": "In our tests it gave 0.35 to 1.6 times the measured resistivities of 37 compounds, and typically 0.85 times."}, "notes": ["The mesh of phonons stands for a supercell 11 Å wide. The electrons' smearing of 0.4 eV, with which the phonons were calculated, can hide a weak charge-density wave. For the sums over the Fermi surface, the phonons and their coupling were interpolated onto a much denser mesh.", "The resistivity that is given without an axis is the inverse of the conductivity's mean over directions, the mean free path is a mean too, and the plasma energy a root mean square.", "In our tests on 20 superconductors, λ in r²SCAN was typically 1.5 times the value inferred from experiment."], "caution": "Some of these results are doubtful; see the notes after them.", "values": {"resistivity_300K_microohm_cm": 40, "resistivity_by_axis_300K_microohm_cm": {"a": 48, "b": 43, "c": 32}, "resistivity_rise_300K_percent_per_K": 0.36, "resistivity_77K_microohm_cm": 6.4, "resistivity_of_8nm_wire_along_best_of_three_axes_300K_microohm_cm": 56, "current_weighted_mean_free_path_300K_nm": 6.3, "drude_lifetime_300K_fs": 13, "electronic_thermal_conductivity_by_wiedemann_franz_300K_W_per_m_K": 18, "plasma_energy_eV": 3.1, "plasma_energy_by_axis_eV": {"a": 2.9, "b": 3.0, "c": 3.5}, "root_mean_square_fermi_speed_1e6_m_per_s": 0.44, "states_of_both_spins_at_fermi_level_per_eV_per_atom": 0.34, "electron_phonon_coupling_lambda": 0.32, "transport_electron_phonon_coupling": 0.33, "phonon_energy_below_which_half_of_the_transport_coupling_lies_meV": 16, "phonon_energy_below_which_half_of_the_resistivity_at_77K_lies_meV": 14}, "structure": {"cell": {"a": 8.86, "b": 7.103, "c": 9.018}, "sites": [["Zr", "4c", 0, 0.1409, 0.25], ["Zr", "8e", 0.2957, 0, 0], ["Ga", "4c", 0, 0.5215, 0.25], ["Ga", "8f", 0, 0.1822, 0.5511], ["Ga", "8g", 0.2078, 0.7887, 0.25]], "relaxed_in": "r²SCAN", "starting_structure": "a calculated one from the Materials Project"}, "ground_state": {"method": "r²SCAN", "program": "dft", "energy_above_hull_meV_per_atom": 0, "magnetic_order": "none"}, "notes_on_the_results": {"notes": ["In μΩ cm, the resistivity is 1207 times the transport coupling, λ_tr, over the square of the plasma energy in eV, times 0.96 for how fully 300 K excites the phonons, and times 1.02 for the rest: the current favours the states that scatter least, and the bands change within kT of the Fermi level. The rise with temperature and the value at 77 K are by Ziman's formula, which at 77 K lay 10 to 80% above the full Boltzmann equation in our tests.", "The wire is a square one along c, the best of three directions at right angles, whose walls scatter every electron diffusely. Wires in other directions may differ: in our two tests on cubic metals, they gave up to 7% more in NiAl, and about twice as much in ReO₃.", "The mean free path isn't scaled to the converged plasma energy, and its convergence with the mesh for the Fermi surface wasn't checked. With an eighth of the points on the mesh for the Fermi surface, the resistivity comes out within 1%, and the wire's differs by under 1%. The full mesh's density of states is within 3% of the converged one. The phonons' own mesh wasn't refined. At q = (0, 0, 0.5), q = (0.5, 0.5, 0) and q = (1, 0, 0.5) in the reciprocal axes of the cell that is given, where a distortion would double the primitive cell, the phonons are merely interpolated, so an instability there could be missed."]}, "run_times": {"this_property": ["r²SCAN single point (16 atoms, 32 k-points): 10 s on 4 vCPUs (AMD EPYC).", "r²SCAN single point (16 atoms, 294 k-points): 12 s on 16 vCPUs (AMD EPYC).", "r²SCAN relaxation (16 atoms, 144 k-points, 4 steps): 11 s on 16 vCPUs (AMD EPYC).", "r²SCAN DFPT electron–phonon coupling with its ground state, Boltzmann resistivity and Eliashberg equations (16 atoms, 108 k-points, 4-point q-mesh, 2,048-point fine k- and q-mesh): 68 min on 60 vCPUs (Intel Xeon).", "Together these used 68 vCPU-hours."]}}